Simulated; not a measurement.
{"material": "HfO2 with Ba on 3.12% of the cation sites and compensating vacancies on 1.56% of the O sites, as a (001) film at 0% biaxial strain", "series": ["Fluorite oxides with 1 Ba on cation sites and 1 anion vacancy, in a cell of 32 formula units, as a (001) film at 0% strain: the host changes", "HfO2 with 1 X on cation sites and 1 anion vacancy, in a cell of 32 formula units, as a (001) film at 0% strain: the element X changes", "HfO2 with n Ba on cation sites and n anion vacancies, in a cell of 32 formula units, as a (001) film at 0% strain: the number n changes", "HfO2 with 1 Ba on cation sites and 1 anion vacancy, in a cell of 32 formula units, as a (001) film: the strain changes"], "method": "Plane-wave PAW DFT in our DFT code, with static nuclei, in a neutral periodic cell of 32 formula units, Hf31BaO63. Structures were searched with the learned potential PET-MAD, which also proposed the steps, and relaxed on r²SCAN+rVV10's forces at the k-point (¼, ¼, ¼). Values in r²SCAN, PBEsol and LDA are each relaxed again in that functional, on its own lattice, and HSE06's are single points on the r²SCAN+rVV10 structures. Energies, gaps and charges are taken on four k-points that include Γ, after a search for lower electronic states, which also tries spin in the main method, and in the others if the gap is narrow. A gap is between the last filled and the first empty level there, a defect's included. The smooth cutoff is centred at 570 eV, or 510 eV in HSE06. The film is a bulk cell with no surfaces, whose plane is held at this strain from the same composition's stress-free polar phase (positive is tensile). It can stretch and shear out of that plane. The polar phase's long axis is a, its polar and spacer layers alternate along b, and its polar axis is c. Space groups are those of the pure oxides. Each phase was tested for a plateau by relaxing its atoms further, towards 0.001 eV/Å, and then its cell if they moved, and any fall of over 0.5 meV per formula unit was kept. The cations are in one fixed quasi-random arrangement. Coordinations are Hoppe's effective ones, with their weighted bond lengths. PET-MAD tried each compensating vacancy or guest anion on each site in turn, separately in each stress-free phase. The search for the tetragonal phase leans against forms in which Hf and Zr lose their eighth bond, and of two searches for a sevenfold phase, one that keeps it whole is preferred to one that half collapses. Each rival phase is clamped to the same plane, in the lowest of the orientations that fit it best. The polar phase has the film's named orientation, and is listed again in its own lowest one, which is the fair match for its rivals. Lattices are in the first one's axes. The orientations that are tried follow the pure phase's shape and symmetry, so with dopants or vacancies an untried one can lie lower. The other methods keep the main one's orientations, which needn't be their lowest, as the functionals differ in how far they favour a denser one. A phase that wasn't found may last in an orientation that fits less well. Two cells' levels are lined up by the mean electrostatic potential at their O atoms. There is no vibrational, surface or interface energy.", "known_errors": ["The checks against measurements give mean differences, for r²SCAN+rVV10 unless another method is named. Our marks were set beforehand. A value's is in brackets, and changes between compositions or stresses have to be within 50% of their size, with 80% going the right way.", "The polar phase's lattice constants, against measured ones of HfO2 with Ce, Y or Zr and of ZrO2: 0.6% off on 16 values (mark 1%). This met our marks.", "The HSE06 gap, against a film of Hf0.5Zr0.5O2: 6% too high on 1 value (mark 10%). This met our marks.", "The tetragonal phase's energy over the monoclinic's at 0 K, against the heats of that change in hot HfO2 and ZrO2: 28% too high on 2 values (mark 30%); the change is 98% off. This missed our marks.", "Whether the dopants with which one lab found a high remanent polarisation (Y, La, Sr, Ba, Nd, Sm and Er) favour polar over monoclinic HfO2, at 6.25%, more than those with a low one (Al, Ga, In, Mg, Co and Ni): 42 of 42 pairs go the right way. This met our marks. The order within either group wasn't tested.", "Which way HfO2's phases move with more Y, Sr, Ba, Mg or Ce, against experiment: 5 of 6 go the right way. This met our marks. The wrong one is Mg's.", "Other dopants weren't checked, nor the effects of vacancies or strain.", "VASP's r²SCAN+rVV10 differs by 6% on 23 energies (of 36 meV per formula unit on average).", "In undoped crystals, on 33 energies (of 47 meV per formula unit on average), the differences from the RPA are 6% for r²SCAN+rVV10, 33% for r²SCAN, 13% for PBEsol, 35% for LDA and 50% for HSE06.", "A doped cell's stress-free phases are searched twice, the second time harder. So a lower form may remain.", "Another quasi-random arrangement of the dopants changed 84 energies between phases by 24% on average, and 28 meV per formula unit at most."], "doubts": ["Some of these results are doubtful; see the notes after them."], "energy_over_the_polar_phase_meV_per_formula_unit": {"monoclinic (P2₁/c)": {"r²SCAN+rVV10": -24.3, "r²SCAN": -37.8, "PBEsol": -38.8, "LDA": -28.9, "HSE06": -42.2, "methods_agree_on_the_sign": "yes"}, "antipolar orthorhombic (Pbca)": {"r²SCAN+rVV10": -19.0, "r²SCAN": -16.4, "PBEsol": -16.2, "LDA": -17.0, "HSE06": -16.7, "methods_agree_on_the_sign": "yes"}, "tetragonal (P4₂/nmc)": {"r²SCAN+rVV10": 77.1, "r²SCAN": 76.2, "PBEsol": 68.2, "LDA": 66.1, "HSE06": 68.8, "methods_agree_on_the_sign": "yes"}, "non-polar orthorhombic (Pbcn)": {"r²SCAN+rVV10": 85.8, "r²SCAN": 44.8, "PBEsol": 80.7, "HSE06": 16.2, "methods_agree_on_the_sign": "yes among these, but there is no value in LDA"}, "best-oriented polar": {"r²SCAN+rVV10": 0.0, "r²SCAN": 0.0, "PBEsol": 0.0, "LDA": 0.0, "HSE06": 0.0, "methods_agree_on_the_sign": "too close to tell"}}, "lowest_of_these": {"r²SCAN+rVV10": "monoclinic", "r²SCAN": "monoclinic", "PBEsol": "monoclinic", "LDA": "monoclinic", "HSE06": "monoclinic"}, "changes": {"from": "HfO2 with Ba on 3.12% of the cation sites and compensating vacancies on 1.56% of the O sites, stress-free", "the monoclinic (P2₁/c) phase's energy over that of the polar phase in the film's named orientation, in meV per formula unit": {"r²SCAN+rVV10": 4.6, "r²SCAN": 7.2, "PBEsol": 5.4, "LDA": 4.3, "HSE06": 10.4, "methods_agree_on_the_sign": "yes"}, "the antipolar orthorhombic (Pbca) phase's energy over that of the polar phase in the film's named orientation, in meV per formula unit": {"r²SCAN+rVV10": 0.9, "r²SCAN": 1.0, "PBEsol": 0.9, "LDA": 0.9, "HSE06": -1.0, "methods_agree_on_the_sign": "too close to tell"}, "the tetragonal (P4₂/nmc) phase's energy over that of the polar phase in the film's named orientation, in meV per formula unit": {"r²SCAN+rVV10": 20.4, "r²SCAN": 17.9, "PBEsol": 18.5, "LDA": 22.3, "HSE06": 17.6, "methods_agree_on_the_sign": "yes", "note": "In the other case the tetragonal cell has lost many of its eighth bonds."}, "the non-polar orthorhombic (Pbcn) phase's energy over that of the polar phase in the film's named orientation, in meV per formula unit": {"r²SCAN+rVV10": 12.7, "r²SCAN": 14.8, "PBEsol": 11.7, "HSE06": 7.8, "methods_agree_on_the_sign": "yes among these, but there is no value in LDA", "note": "The other case's record lists a doubt on this."}, "the polar phase's gap, in eV": {"r²SCAN+rVV10": 0.01, "r²SCAN": 0.0, "PBEsol": 0.0, "LDA": 0.02, "HSE06": 0.0, "methods_agree_on_the_sign": "too close to tell"}, "the polar phase's last filled and first empty levels, in eV": {"HSE06": [0.0, 0.01]}}, "phases": {"polar orthorhombic (Pca2₁)": {"search": "PET-MAD relaxed 17 starts, of which 17 kept this phase, and r²SCAN+rVV10 refined 1.", "r²SCAN+rVV10": {"a_b_c_A": [5.253, 5.019, 5.071], "angles_deg": [90.1, 90.1, 90.0], "volume_per_cation_site_A3": 33.42, "by_element": {"Ba": {"coordination": 6.9, "bond_A": 2.589, "bader_charge_e": 1.52}, "Hf": {"coordination": 6.7, "bond_A": 2.129, "bader_charge_e": 2.73}, "O": {"coordination": 3.3, "bond_A": 2.129, "bader_charge_e": -1.36}}, "mean_anion_shifts_from_fluorite_A": {"tetragonal_along_a": 0.351, "polar_along_c": 0.289, "antipolar_along_c": 0.29}, "mean_stress_in_the_plane_GPa": 0.0, "rms_shift_from_the_pure_phase_A": 0.13}, "r²SCAN": {"a_b_c_A": [5.269, 5.033, 5.087], "angles_deg": [90.1, 90.1, 90.0]}, "PBEsol": {"a_b_c_A": [5.249, 5.02, 5.069], "angles_deg": [90.1, 90.1, 90.0]}, "LDA": {"a_b_c_A": [5.202, 4.979, 5.023], "angles_deg": [90.1, 90.2, 90.0]}, "gap_eV": {"r²SCAN+rVV10": 4.5, "r²SCAN": 4.52, "PBEsol": 3.93, "LDA": 3.92, "HSE06": 5.58}, "lowest_sites_found": [{"what": "anion vacancy", "bonded_sites": ["Ba", "Hf", "Hf"], "nearest_dopant_A": 2.0}]}, "monoclinic (P2₁/c)": {"search": "PET-MAD relaxed 18 starts, of which 18 kept this phase, and r²SCAN+rVV10 refined 2.", "r²SCAN+rVV10": {"a_b_c_A": [5.253, 5.019, 5.254], "angles_deg": [98.4, 90.1, 90.0], "volume_per_cation_site_A3": 34.26, "by_element": {"Ba": {"coordination": 5.8, "bond_A": 2.544, "bader_charge_e": 1.53}, "Hf": {"coordination": 6.6, "bond_A": 2.123, "bader_charge_e": 2.72}, "O": {"coordination": 3.3, "bond_A": 2.124, "bader_charge_e": -1.36}}, "mean_stress_in_the_plane_GPa": -0.7}, "r²SCAN": {"a_b_c_A": [5.269, 5.033, 5.287], "angles_deg": [98.6, 90.1, 90.0]}, "PBEsol": {"a_b_c_A": [5.249, 5.02, 5.27], "angles_deg": [98.7, 90.1, 90.0]}, "LDA": {"a_b_c_A": [5.202, 4.979, 5.215], "angles_deg": [98.7, 90.1, 90.0]}, "gap_eV": {"r²SCAN+rVV10": 4.61, "r²SCAN": 4.6, "PBEsol": 4.0, "LDA": 3.97, "HSE06": 5.71}, "last_filled_and_first_empty_levels'_shifts_from_the_polar_phase_eV": {"HSE06": [-0.02, 0.1]}, "lowest_sites_found": [{"what": "anion vacancy", "bonded_sites": ["Ba", "Hf", "Hf"], "nearest_dopant_A": 2.1}]}, "antipolar orthorhombic (Pbca)": {"search": "PET-MAD relaxed 18 starts, of which 18 kept this phase, and r²SCAN+rVV10 refined 2.", "r²SCAN+rVV10": {"a_b_c_A": [5.253, 5.019, 5.07], "angles_deg": [89.8, 90.0, 90.0], "volume_per_cation_site_A3": 33.41, "by_element": {"Ba": {"coordination": 7.3, "bond_A": 2.618, "bader_charge_e": 1.54}, "Hf": {"coordination": 6.7, "bond_A": 2.132, "bader_charge_e": 2.73}, "O": {"coordination": 3.3, "bond_A": 2.131, "bader_charge_e": -1.37}}, "mean_stress_in_the_plane_GPa": 1.4}, "r²SCAN": {"a_b_c_A": [5.269, 5.033, 5.085], "angles_deg": [89.8, 90.0, 90.0]}, "PBEsol": {"a_b_c_A": [5.249, 5.02, 5.068], "angles_deg": [89.8, 90.0, 90.0]}, "LDA": {"a_b_c_A": [5.202, 4.979, 5.02], "angles_deg": [89.7, 89.9, 90.0]}, "gap_eV": {"r²SCAN+rVV10": 4.67, "r²SCAN": 4.69, "PBEsol": 4.11, "LDA": 4.07, "HSE06": 5.82}, "last_filled_and_first_empty_levels'_shifts_from_the_polar_phase_eV": {"HSE06": [-0.08, 0.16]}, "lowest_sites_found": [{"what": "anion vacancy", "bonded_sites": ["Ba", "Hf", "Hf"], "nearest_dopant_A": 2.0}]}, "tetragonal (P4₂/nmc)": {"search": "PET-MAD relaxed 19 starts, of which 18 kept this phase, and r²SCAN+rVV10 refined 3.", "r²SCAN+rVV10": {"a_b_c_A": [5.253, 5.019, 5.102], "angles_deg": [91.3, 88.5, 90.0], "volume_per_cation_site_A3": 33.61, "by_element": {"Ba": {"coordination": 8.3, "bond_A": 2.639, "bader_charge_e": 1.54}, "Hf": {"coordination": 6.6, "bond_A": 2.133, "bader_charge_e": 2.73}, "O": {"coordination": 3.3, "bond_A": 2.138, "bader_charge_e": -1.37}}, "mean_stress_in_the_plane_GPa": 1.0, "rms_shift_from_the_pure_phase_A": 0.35, "share_of_Hf_and_Zr_with_eight_bonds_of_those_that_vacancies_allow": 0.37}, "r²SCAN": {"a_b_c_A": [5.269, 5.033, 5.115], "angles_deg": [91.3, 88.5, 90.0]}, "PBEsol": {"a_b_c_A": [5.249, 5.02, 5.098], "angles_deg": [91.3, 88.5, 90.0]}, "LDA": {"a_b_c_A": [5.202, 4.979, 5.053], "angles_deg": [91.3, 88.5, 90.0]}, "gap_eV": {"r²SCAN+rVV10": 4.78, "r²SCAN": 4.81, "PBEsol": 4.23, "LDA": 4.2, "HSE06": 5.95}, "last_filled_and_first_empty_levels'_shifts_from_the_polar_phase_eV": {"HSE06": [-0.09, 0.28]}, "lowest_sites_found": [{"what": "anion vacancy", "bonded_sites": ["Ba", "Hf", "Hf", "Hf"], "nearest_dopant_A": 2.4}]}, "non-polar orthorhombic (Pbcn)": {"search": "PET-MAD relaxed 18 starts, of which 17 kept this phase, and r²SCAN+rVV10 refined 1.", "r²SCAN+rVV10": {"a_b_c_A": [5.253, 5.019, 5.607], "volume_per_cation_site_A3": 36.96, "by_element": {"Ba": {"coordination": 6.1, "bond_A": 2.593, "bader_charge_e": 1.55}, "Hf": {"coordination": 5.8, "bond_A": 2.087, "bader_charge_e": 2.73}, "O": {"coordination": 2.9, "bond_A": 2.089, "bader_charge_e": -1.37}}, "mean_stress_in_the_plane_GPa": 4.2}, "r²SCAN": {"a_b_c_A": [5.269, 5.033, 5.646], "angles_deg": [90.0, 90.2, 90.0]}, "PBEsol": {"a_b_c_A": [5.249, 5.02, 5.614]}, "gap_eV": {"r²SCAN+rVV10": 4.54, "r²SCAN": 4.48, "PBEsol": 4.0, "HSE06": 5.6}, "last_filled_and_first_empty_levels'_shifts_from_the_polar_phase_eV": {"HSE06": [-0.27, -0.25]}, "lowest_sites_found": [{"what": "anion vacancy", "bonded_sites": ["Ba", "Hf", "Hf"], "nearest_dopant_A": 2.0}]}, "best-oriented polar": {"search": "PET-MAD relaxed 18 starts, of which 18 kept this phase, and r²SCAN+rVV10 refined 2.", "r²SCAN+rVV10": {"a_b_c_A": [5.253, 5.019, 5.071], "angles_deg": [90.1, 90.1, 90.0], "volume_per_cation_site_A3": 33.42, "by_element": {"Ba": {"coordination": 6.9, "bond_A": 2.589, "bader_charge_e": 1.52}, "Hf": {"coordination": 6.7, "bond_A": 2.129, "bader_charge_e": 2.73}, "O": {"coordination": 3.3, "bond_A": 2.129, "bader_charge_e": -1.36}}, "mean_stress_in_the_plane_GPa": 0.0}, "r²SCAN": {"a_b_c_A": [5.269, 5.033, 5.087], "angles_deg": [90.1, 90.1, 90.0]}, "PBEsol": {"a_b_c_A": [5.249, 5.02, 5.069], "angles_deg": [90.1, 90.1, 90.0]}, "LDA": {"a_b_c_A": [5.202, 4.979, 5.023], "angles_deg": [90.1, 90.2, 90.0]}, "gap_eV": {"r²SCAN+rVV10": 4.5, "r²SCAN": 4.52, "PBEsol": 3.93, "LDA": 3.92, "HSE06": 5.58}, "last_filled_and_first_empty_levels'_shifts_from_the_polar_phase_eV": {"HSE06": [0.0, 0.0]}}}, "r²SCAN+rVV10_structure_of_the_polar_phase": {"cell_A": [[10.506, 0.0, 0.0], [0.0, 10.038, 0.0], [-0.026, -0.02, 10.141]], "fractional_positions": {"Ba": "0.9918 0.9663 0.9884", "Hf": "0.0201 0.0109 0.4983; 0.9868 0.2398 0.2449; 0.9860 0.2440 0.7509; 0.0176 0.5172 0.0025; 0.0193 0.5041 0.4973; 0.9841 0.7394 0.2606; 0.9903 0.7332 0.7292; 0.2328 0.0125 0.2519; 0.2366 0.0125 0.7500; 0.2612 0.2390 0.9985; 0.2674 0.2414 0.4995; 0.2347 0.5113 0.2492; 0.2358 0.5085 0.7522; 0.2737 0.7441 0.0009; 0.2723 0.7448 0.5021; 0.5170 0.0133 0.0004; 0.5192 0.0127 0.4992; 0.4822 0.2430 0.2492; 0.4844 0.2427 0.7501; 0.5117 0.5060 0.0014; 0.5178 0.5093 0.5022; 0.4830 0.7439 0.2532; 0.4865 0.7438 0.7506; 0.7354 0.0155 0.2475; 0.7353 0.0145 0.7455; 0.7654 0.2467 0.0013; 0.7707 0.2424 0.4988; 0.7337 0.5070 0.2546; 0.7356 0.5096 0.7535; 0.7469 0.7364 0.0126; 0.7649 0.7443 0.5036", "O": "0.1355 0.1486 0.1289; 0.1199 0.1492 0.3757; 0.1332 0.1460 0.6214; 0.1268 0.1599 0.8667; 0.0667 0.4165 0.1797; 0.1863 0.4111 0.4295; 0.0687 0.4142 0.6793; 0.1856 0.4198 0.9347; 0.1325 0.6550 0.1250; 0.1197 0.6443 0.3768; 0.1370 0.6451 0.6222; 0.1127 0.6556 0.8736; 0.0693 0.9102 0.2237; 0.1927 0.9179 0.4481; 0.0647 0.9140 0.6934; 0.2092 0.9083 0.9238; 0.3838 0.1062 0.1227; 0.3701 0.1068 0.3747; 0.3858 0.1078 0.6241; 0.3710 0.1062 0.8740; 0.3175 0.3426 0.1818; 0.4360 0.3410 0.4323; 0.3178 0.3424 0.6806; 0.4324 0.3405 0.9294; 0.3836 0.6056 0.1272; 0.3687 0.6069 0.3759; 0.3862 0.6062 0.6262; 0.3672 0.6078 0.8751; 0.3205 0.8431 0.1822; 0.4382 0.8421 0.4312; 0.3218 0.8408 0.6816; 0.4505 0.8368 0.9349; 0.6293 0.1488 0.1234; 0.6200 0.1467 0.3727; 0.6343 0.1496 0.6227; 0.6143 0.1441 0.8742; 0.5672 0.4099 0.1806; 0.6843 0.4109 0.4316; 0.5697 0.4140 0.6846; 0.6843 0.4172 0.9326; 0.6274 0.6424 0.1324; 0.6170 0.6473 0.3798; 0.6369 0.6467 0.6304; 0.6142 0.6436 0.8795; 0.5742 0.9077 0.1766; 0.6878 0.9130 0.4303; 0.5699 0.9125 0.6797; 0.7079 0.9146 0.9313; 0.8712 0.1180 0.1292; 0.8722 0.1033 0.3747; 0.8857 0.1067 0.6222; 0.8546 0.1301 0.8629; 0.8200 0.3479 0.1797; 0.9354 0.3399 0.4265; 0.8179 0.3456 0.6743; 0.9298 0.3587 0.9232; 0.8785 0.6088 0.1246; 0.8658 0.6065 0.3771; 0.8837 0.6002 0.6235; 0.8696 0.6466 0.8779; 0.8249 0.8461 0.1741; 0.9383 0.8325 0.4470; 0.8215 0.8425 0.6854"}}, "notes_on_the_results": {"doubts": ["The cell that is listed as tetragonal is so only on average. It has distorted with the cell's own period, and only 37% of the Hf and Zr that could have eight bonds keep them. An undistorted tetragonal phase would lie higher.", "In LDA, the Pbcn phase relaxed to a structure nearer to the polar phase. It ended 0.13 Å rms from the pure polar phase, with 0 atoms over 0.7 Å from its sites, and 8% of the way to the antipolar phase."]}, "run_times": ["one phase's search with PET-MAD, and its r²SCAN+rVV10 relaxations in our DFT code, 5 runs (95 atoms): 402 to 1,576 s each on 4 vCPUs (AMD EPYC).", "one phase's search with PET-MAD, and its r²SCAN+rVV10 relaxations in our DFT code, 5 runs (95 atoms): 531 to 2,092 s each on 8 vCPUs (AMD EPYC).", "tighter r²SCAN+rVV10 relaxations of the phases in our DFT code, 7 runs (95 atoms): 55 to 178 s each on 8 vCPUs (AMD EPYC, Intel Xeon).", "one phase's r²SCAN+rVV10 relaxations in our DFT code as a clamped film, with starts and steps from PET-MAD, 6 runs (95 atoms): 117 to 458 s each on 8 vCPUs (AMD EPYC, Intel Xeon).", "r²SCAN+rVV10 single points in our DFT code, with a search for lower electronic states and Bader charges (95 atoms): 2,412 s on 8 vCPUs (Intel Xeon).", "the phases, bands and saddle relaxed again in r²SCAN, in our DFT code, with steps from PET-MAD (95 atoms): 2,201 s on 8 vCPUs (AMD EPYC).", "tighter r²SCAN relaxations of the phases in our DFT code (95 atoms): 319 s on 8 vCPUs (AMD EPYC).", "r²SCAN single points in our DFT code, with a search for lower electronic states (95 atoms): 3,277 s on 8 vCPUs (Intel Xeon).", "the phases, bands and saddle relaxed again in PBEsol, in our DFT code, with steps from PET-MAD (95 atoms): 4,035 s on 8 vCPUs (Intel Xeon).", "tighter PBEsol relaxations of the phases in our DFT code (95 atoms): 361 s on 8 vCPUs (Intel Xeon).", "PBEsol single points in our DFT code, with a search for lower electronic states (95 atoms): 691 s on 8 vCPUs (Intel Xeon).", "the phases, bands and saddle relaxed again in LDA, in our DFT code, with steps from PET-MAD (95 atoms): 3,045 s on 8 vCPUs (Intel Xeon).", "tighter LDA relaxations of the phases in our DFT code (95 atoms): 177 s on 8 vCPUs (Intel Xeon).", "LDA single points in our DFT code, with a search for lower electronic states (95 atoms): 174 s on 8 vCPUs (AMD EPYC).", "HSE06 single points in our DFT code, with a search for lower electronic states (95 atoms): 4,106 s on 16 vCPUs (AMD EPYC)."]}